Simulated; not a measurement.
{"formula": "FeCr2S4", "space_group": "Fd-3m", "property": "sound speeds, the Debye temperature, and rough estimates of the thermal conductivity", "method": {"name": "Christoffel's equation for sound, starting from the crystal as relaxed in vdW-DF3-opt2", "program": "VASP 6.6.1", "run_in": "vdW-DF3-opt2", "by_quantity": ["Debye temperature, longitudinal speed of sound, transverse speed of sound: vdW-DF3-opt2, from the elastic constants"], "in_general": "The elastic constants, from strained cells in the ground state's own method, give the speeds and the Debye temperature. Cahill's model gives the conductivity of a glass, and Slack's formula a rough one for the crystal, with no scattering calculated and the anharmonicity guessed from Poisson's ratio. In our test on 51 measured crystals, with r²SCAN's elastic constants, Slack's was typically off by a factor of 2.6, either way. The ground state's own program gives the stresses. Our own scripts fit the elastic constants to them, and apply the published formulas.", "caveats": ["The ground state's runs didn't search the filling of the open d or f shell, so a state of lower energy, perhaps with a gap, may have been missed."]}, "values": {"longitudinal_sound_speed_of_a_polycrystal_in_km/s": 5.83, "shear_sound_speed_of_a_polycrystal_in_km/s": 3.11, "Debye_mean_of_the_sound_speeds_in_km/s": 3.48, "highest_sound_speed_in_any_direction_in_km/s": 5.88, "lowest_sound_speed_in_any_direction_in_km/s": 3.03, "acoustic_impedance_of_a_polycrystal_in_MRayl": 23.7, "Debye_temperature_from_the_elastic_constants_in_K": 404, "least_lattice_thermal_conductivity_at_300_K_by_Cahill's_model_in_W/(m_K)": 0.9, "lattice_thermal_conductivity_at_300_K_by_Slack's_formula_in_W/(m_K)": null}, "structure": {"origin_choice": 2, "cell": {"a": 9.802}, "sites": [["Fe", "8a", 0.125, 0.125, 0.125], ["Cr", "16d", 0.5, 0.5, 0.5], ["S", "32e", 0.2573, 0.2573, 0.2573]], "relaxed_in": "vdW-DF3-opt2", "starting_structure": "a measured one from the Crystallography Open Database"}, "notes_on_the_results": {"notes": ["Sound, from the elastic constants by VASP's vdW-DF3-opt2: in a polycrystal 5.83 km/s lengthwise and 3.11 in shear, from a bulk modulus of 85.8 GPa, a shear modulus of 39.4 GPa and a density of 4.06 g/cm³. Its acoustic impedance is 23.7 MRayl.", "The three waves' speeds in km/s are 5.77, 3.17 and 3.17 along a. Over all directions they range from 3.03 to 5.88.", "Debye temperature: 404 K, from a mean speed of 3.48 km/s, which is over the single crystal's directions and weights the slowest waves most.", "Cahill's model gives 0.90 W/(m K) at 300 K for the conductivity that its lattice would have as a glass, which is roughly the least that it could have.", "In vdW-DF3-opt2 it is a metal, whose electrons carry and scatter heat, so Slack's estimate is left out."]}, "run_times": {"this_calculation": ["The learned potential PET-OMat, finite-difference Hessian to precondition DFT's relaxation, 3 runs (14 atoms): 7 to 8 s each on 4 vCPUs (AMD EPYC), summing to 23 s.", "VASP, vdW-DF3-opt2 relaxation in a fixed cell for the elastic constants, 3 runs (14 atoms, 9×9×9 k-mesh, spin-polarised): from 6.3 min (2 steps) to 2.0 h (5 steps) on 16 vCPUs, summing to 3.4 h.", "Together these used 55 vCPU-hours."]}}